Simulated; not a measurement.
{"formula": "Y2Pt3CuGe4", "space_group": "P-4m2", "property": "plasma frequency and Fermi velocity", "method": {"name": "r²SCAN", "program": "The DFT code and BoltzTraP2 26.3.1", "known_error": "In our tests on 28 metals, its plasma frequencies missed the measured ones by 13% in the median and were mostly too high, most of all in the magnets Fe and FeSn, at 1.7 and 2.6 times the measured."}, "notes": ["BoltzTraP2 interpolated the bands from 720 irreducible k-points. The sums over the Fermi surface are at 300 K, without spin–orbit coupling. The plasma frequency is Drude's, unscreened. All electrons are taken to have one mean free path λ, which isn't calculated. Correlations that make electrons heavier are left out."], "values": {"plasma_frequency_eV": 5.21, "rms_fermi_velocity_1e5_m_per_s": 6.69, "resistivity_times_mean_free_path_1e-16_ohm_m2": 12.8, "lowest_plasma_frequency_eV": 4.79, "highest_plasma_frequency_eV": 5.41, "resistivity_times_mean_free_path_along_best_axis_1e-16_ohm_m2": 11.9, "resistivity_times_mean_free_path_along_worst_axis_1e-16_ohm_m2": 15.0}, "structure": {"cell": {"a": 4.178, "c": 10.374}, "sites": [["Y", "2g", 0, 0.5, 0.2399], ["Pt", "1a", 0, 0, 0], ["Pt", "2g", 0, 0.5, 0.6331], ["Cu", "1b", 0.5, 0.5, 0], ["Ge", "1c", 0.5, 0.5, 0.5], ["Ge", "1d", 0, 0, 0.5], ["Ge", "2g", 0, 0.5, 0.8677]], "relaxed_in": "r²SCAN", "starting_structure": "a calculated one from the Alexandria database"}, "ground_state": {"method": "r²SCAN", "program": "dft", "energy_above_hull_meV_per_atom": 1, "magnetic_order": "none"}, "notes_on_the_results": {"notes": ["The plasma frequency is 5.41 eV in the ab plane and 4.79 along c, with a root mean square of 5.21. On their own k-mesh, these sums have 0.42 states per eV and atom at the Fermi level.", "The resistivity times λ is 11.9 × 10⁻¹⁶ Ω m² in the ab plane and 15.0 along c, with a harmonic mean of 12.8."]}, "run_times": {"this_property": ["r²SCAN single point with band energies (10 atoms, 256 k-points, bands at 50 k-points): 23 s on 4 vCPUs (AMD EPYC).", "r²SCAN single point with band energies, 6 runs (10 atoms, 256 k-points): from 13 s (bands at 126 k-points) to 32 s (bands at 720 k-points) on 16 vCPUs (AMD EPYC), summing to 2.5 min.", "BoltzTraP2, band interpolation and Boltzmann transport, 4 runs (10 atoms, 6 bands): from 7 s (126 irreducible k-points) to 10 s (288 irreducible k-points) on 4 vCPUs (AMD EPYC), summing to 35 s.", "Together these used 44 vCPU-minutes."]}}